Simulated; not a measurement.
{"formula": "Pb2NiPuO8", "space_group": "Cmmm", "property": "magnetic ground state among collinear orders", "method": {"name": "r²SCAN+U (U = 2.4 eV on Ni and 1 eV on Pu)", "program": "dft", "known_error": "On oxides and halides with a U in our tests, it told rightly whether a magnet has a net moment or is an antiferromagnet in 158 of 184, missed measured ordered moments by 0.3 μB on average, and gave an order to 10 of 11 that really have none."}, "notes": ["The moments are spins alone, and a site's is that within a sphere whose radius is about 0.4 of its atom's shortest bond.", "A label such as O3 counts that element's sites, in the structure's order.", "The values with spin–orbit coupling rest on a further run, with no atom moved and the spins started along c. All the others leave it out. A small change in an actinide's spin doesn't show that the coupling matters little.", "The moments on plutonium are the spins alone, without the orbital moment, which opposes the spin and is usually as large or larger. The real moments on plutonium, and their order, may be quite different, or they may vanish.", "In our tests on oxides, the gap in r²SCAN with a U missed measured ones by 0.5 eV on average, and was about as often too wide as too narrow."], "caution": "Some of these results are doubtful; see the notes after them.", "values": {"magnetic_order": "antiferromagnetic", "kind_of_order_is_decided_in_this_method": true, "net_moment_μB_per_formula_unit": 0.0, "site_moments_μB": {"Ni": [1.71, -1.71], "Pu": [2.11, -2.11], "O3": [0.15, -0.15]}, "with_spin_orbit": {"sizes_of_spin_moments_μB": {"Ni": 1.7, "Pu": 1.95, "O": {"from": 0.01, "to": 0.13}}}, "without_it_on_the_same_k_points": {"sizes_of_spin_moments_μB": {"Ni": 1.71, "Pu": 2.11, "O": {"from": 0.01, "to": 0.15}}}, "list_of_orders": [{"order": "the ground state's order (spins opposed in all of the Ni–Pu pairs at 3.21 Å and half of the Ni–Ni pairs at 5.02 Å)", "energy_meV_per_magnetic_atom": -11.6}, {"order": "spins opposed in half of the Ni–Pu pairs at 3.21 Å and half of the Ni–Ni pairs at 5.02 Å", "energy_meV_per_magnetic_atom": -7.7}, {"order": "spins opposed in all of the Ni–Pu pairs at 3.21 Å and all of the Ni–Ni pairs at 5.02 Å", "energy_meV_per_magnetic_atom": -7.4}, {"order": "Ni opposed to Pu (spins opposed in all of the Ni–Pu pairs at 3.21 Å and none of the Ni–Ni pairs at 5.02 Å)", "energy_meV_per_magnetic_atom": -3.9}, {"order": "parallel spins", "energy_meV_per_magnetic_atom": 0}]}, "structure": {"cell": {"a": 7.084, "b": 7.116, "c": 6.416}, "sites": [["Pb", "4k", 0, 0, 0.242], ["Ni", "2b", 0.5, 0, 0], ["Pu", "2c", 0.5, 0, 0.5], ["O", "4g", 0.2049, 0, 0], ["O", "4h", 0.1926, 0, 0.5], ["O", "8n", 0, 0.3166, 0.261]], "relaxed_in": "r²SCAN+U (U = 2.4 eV on Ni and 1 eV on Pu)", "starting_structure": "a calculated one from the Alexandria database"}, "ground_state": {"method": "r²SCAN+U", "program": "dft", "energy_above_hull_meV_per_atom": 111}, "notes_on_the_results": {"notes": ["By their coarse meshes of k-points, the list's energies can be several meV off.", "The crystal's relaxation began in space group C2/m with 12 atoms in the primitive cell, and ended within 0.03 Å of the higher symmetry of space group Cmmm.", "Spins are opposed in all of the Ni–Pu pairs at 3.21 Å. The spins form alternating (1 1 −2) layers, 2.7 Å apart.", "This is the lowest state found from ten collinear starts. The list's distances and energies, per Ni or Pu atom, are from rougher runs with fewer k-points, on the structure relaxed from parallel spins. With the two compared states relaxed and with the full k-points, this state lies 11.8 meV per Ni or Pu atom below parallel spins. The list leaves out further states, from −4.5 up.", "The electrons with a U may settle in several states, and this is the lowest that a search found in this cell."]}}